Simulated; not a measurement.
{"formula": "K3BAs2", "space_group": "C2/c", "property": "point defect", "of": {"defect": "As vacancy"}, "method": {"name": "r²SCAN+rVV10 supercell at one k-point, searched from several starting structures in PBEsol, corrected for its size, and set against HSE06's band edges", "program": "VASP 6.6.1, with our DFT code for the band edges and the permittivity, and pydefect 0.10.1 for the correction", "known_error": "Seven anion vacancies' levels were 0.6 eV from measured ones on average; formation energies were 0.5 eV off for Schottky and Frenkel pairs, nearly all in halides, and a like calculation of neutral oxygen vacancies was 0.8 eV off."}, "notes": ["Charges from +3 to −1 were calculated, in a supercell of 48 atoms whose images lie 10.5 Å apart. There, at one mean-value k-point, away from Γ, VASP relaxed eight defect structures with PBEsol, and then, with r²SCAN+rVV10, the best at each charge that the defect held. A relaxation stops, often at its first step in the second functional, once it is predicted to gain under 4 meV more in the first or 8 meV in the second, and that gain is counted. One that runs out of steps may have up to 50 meV left. The size correction (after Kumagai and Oba) uses a static permittivity of 6.6 to 11.4 by axis.", "The remaining notes are on the crystal's structure and ground state.", "The gap in r²SCAN+rVV10 is typically 20 to 30% too narrow, by our tests."], "caution": "Some of these results are doubtful; see the notes after them.", "values": {"host_band_gap_eV": 2.1, "stable_charges": [1, 0], "further_charges_may_be_stable": true, "transition_levels": [{"charges": "+1/0", "above_valence_band_eV": null, "below_conduction_band_eV": null}], "formation_energy_with_fermi_level_at_valence_band_top_eV": {"+1": 1.05, "0": null}, "formation_energy_with_fermi_level_in_mid_gap_eV": 2.1, "growth_for_these_energies": {"favours_the_defect": "most", "chemical_potentials_from_elements_at_0_K_eV": {"As": -1.03}, "in_equilibrium_with": ["solid B₆As from the Materials Project", "solid K₃As from the Materials Project"]}, "opposite_growth": {"chemical_potentials_from_elements_at_0_K_eV": {"As": -0.76}, "in_equilibrium_with": ["solid B₆As from the Materials Project", "solid K₅As₄ from the Materials Project"], "adds_to_formation_energy_eV": 0.26}, "unpaired_electrons": {"+1": 0, "0": 1}}, "structure": {"cell": {"a": 9.483, "b": 8.987, "c": 9.194, "beta": 111.88}, "sites": [["K", "4e", 0, 0.1475, 0.25], ["K", "8f", 0.2025, 0.4467, 0.982], ["B", "4e", 0, 0.7838, 0.25], ["As", "8f", 0.1324, 0.2214, 0.6424]], "relaxed_in": "r²SCAN+rVV10", "starting_structure": "a calculated one from the Materials Project"}, "ground_state": {"method": "r²SCAN+rVV10", "program": "our DFT code", "energy_above_hull_meV_per_atom": 0, "magnetic_order": "none"}, "notes_on_the_results": {"notes": ["Aligned by the mean electrostatic potential, HSE06's valence-band top lies 0.16 eV below r²SCAN+rVV10's, and its conduction-band bottom 0.14 eV above r²SCAN+rVV10's, whose gap is 1.81 eV with the supercell's settings. Unless it is said below, a deep level stays put while those edges move, so its depth changes by that edge's shift.", "It isn't known whether the defect can turn negative.", "At a charge of +1, its nearest B (at first 1.87 Å away) moves about 0.5 Å inwards. At a charge of 0 the defect has the localised electron. 40% of its orbital is on one B, with 17% on one As and 14% in all on two K nearby. The B's bond to As, of 1.85 Å, lengthens by 0.11 Å. Farther out, one K at 3.52 Å moves most, by 0.17 Å inwards.", "The following capture's numbers are only for information, and aren't settled, since the energy of one of its two charges isn't. At a charge of 0 the defect can capture a hole from the valence-band top, which frees 1.13 eV. The atoms then move, by 2.8 amu^½ Å in mass-weighted distance, and give 0.45 eV to phonons, so the emission peaks at 0.68 eV. Of that relaxation, 0.19 eV is the correction for the cell's size, mostly for the ions' polarisation beyond it. The motion and its forces are only those within the cell. By the forces that set off that motion, the phonons' mean energy is 53 meV, and so the Huang–Rhys factor is 8.5. That makes the band 0.37 eV wide at half its height in the cold, and 0.42 eV at 300 K. The two states' parabolas cross 0.25 eV up, which is the classical barrier to capture without light. Any error in HSE06's gap passes into these energies.", "At a charge of 0 the electron is loosely trapped. In our tests such ones came out up to 1.1 eV deeper than in HSE06, so that charge's energy and levels aren't settled.", "These numbers aren't settled, and are only for information. With the Fermi level at the valence-band top, the formation energy came out at 2.18 eV at a charge of 0. A localised carrier's energy is from an orbital of the distorted cell without it, and moves with its band edge from r²SCAN to HSE06. Counted from the valence-band top, the runs put the level (+1/0) at 1.13 eV."]}, "run_times": {"this_property": ["Our DFT code, r²SCAN single point, 2 runs (12 atoms): 8 s (32 k-points) and 21 s (128 k-points) on 4 vCPUs (AMD EPYC).", "Our DFT code, r²SCAN single point with band energies (12 atoms, 32 k-points, bands at 72 k-points): 10 s on 16 vCPUs (AMD EPYC).", "Our DFT code, r²SCAN single point with band energies, 2 runs (12 atoms, 32 k-points): 11 s (bands at 15 k-points) and 15 s (bands at 21 k-points) on 4 vCPUs (AMD EPYC).", "Our DFT code, HSE06 single point with band energies (12 atoms, 45 k-points, bands at 4 k-points): 2.8 min on 16 vCPUs (AMD EPYC).", "Our DFT code, r²SCAN single point with band energies (12 atoms, 75 k-points, bands at 4 k-points): 11 s on 4 vCPUs (AMD EPYC).", "Our DFT code, r²SCAN DFPT Γ-point phonons, permittivity and Born charges with their ground state (12 atoms, 45 k-points, further k-points of its own for the field's response): 36 s on 16 vCPUs (AMD EPYC).", "pydefect, finite-size charge corrections, 10 runs: 2 to 3 s each on 4 vCPUs, summing to 24 s.", "Its runs, timed or not, include those on the perfect crystal, and any on an element, but not those behind its hull of competing phases."]}}